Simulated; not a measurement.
{"material": "amorphous Sn₅₁In₄₁W₈ oxide", "nominal_atomic_percent": {"In": 14.26, "O": 65.22, "Sn": 17.74, "W": 2.78}, "how_its_cells_were_made": "The learned potential PET-MAD-S 1.6 cooled 6 melts of about 99 atoms (starting temperature 3400 to 3800 K) at 74 to 85 K/ps, with its pressure corrected to DFT's, to 45% of their starting temperature, and then to 300 K in a few ps. VASP, in r²SCAN+rVV10 without spin, then relaxed each glass's atoms and volume at 0 K. Springs kept the hot anions from pairing. So fast a quench leaves more disorder than a real glass has, and the composition may really crystallise or unmix.", "cell": "Number 1 of 6. One cell's values scatter about the glass's.", "atoms_in_the_cell": {"In": 14, "O": 66, "Sn": 18, "W": 3}, "structure": {"method": "A learned potential's quench, last relaxed in r²SCAN+rVV10 by our DFT code.", "cubic_cell_side_angstrom": 10.978, "positions_angstrom": {"In": [[8.17, 10.41, 4.64], [6.76, 0.48, 7.35], [8.72, 7.01, 0.67], [8.22, 2.07, 10.58], [2.7, 7.32, 4.22], [3.36, 0.38, 8.94], [6.0, 3.48, 8.6], [7.95, 2.58, 4.33], [5.12, 1.75, 2.82], [3.14, 5.02, 7.39], [5.07, 6.41, 10.35], [2.33, 4.12, 3.59], [10.9, 9.01, 2.7], [7.16, 7.4, 3.97]], "O": [[9.9, 3.3, 3.99], [1.42, 2.07, 10.74], [0.28, 7.21, 7.34], [4.16, 8.23, 2.87], [0.83, 8.15, 4.45], [2.04, 4.46, 0.02], [7.1, 1.04, 5.42], [9.14, 6.79, 9.56], [9.71, 4.86, 7.0], [3.76, 2.1, 1.32], [9.18, 9.55, 8.82], [6.78, 3.48, 10.8], [4.28, 4.79, 9.22], [9.57, 10.32, 6.28], [0.98, 9.54, 6.87], [5.9, 10.73, 2.49], [0.58, 5.14, 4.54], [6.77, 6.36, 0.48], [3.36, 7.35, 0.01], [0.31, 0.05, 1.76], [10.41, 4.07, 9.88], [5.13, 9.45, 0.29], [8.57, 5.05, 1.82], [7.21, 5.07, 8.22], [10.32, 2.11, 6.59], [3.1, 10.53, 2.55], [7.48, 8.54, 2.14], [1.49, 8.32, 1.45], [2.45, 5.93, 2.59], [3.83, 8.79, 5.51], [8.58, 7.53, 6.85], [7.43, 8.74, 10.52], [0.6, 0.42, 4.42], [3.49, 9.34, 8.47], [8.69, 6.05, 4.6], [9.93, 0.91, 10.05], [9.27, 8.72, 4.18], [5.82, 7.34, 8.67], [1.98, 2.95, 5.36], [6.55, 9.44, 7.57], [4.56, 3.58, 6.72], [7.55, 0.3, 0.47], [0.85, 9.68, 9.58], [4.3, 3.38, 3.92], [7.0, 3.98, 5.51], [3.37, 5.59, 5.21], [6.06, 5.73, 3.25], [6.44, 9.2, 4.7], [1.0, 6.78, 9.81], [4.71, 0.7, 7.27], [7.37, 1.88, 8.65], [8.79, 0.85, 3.27], [4.34, 2.15, 9.47], [4.28, 0.78, 4.53], [6.79, 2.9, 2.61], [0.23, 4.91, 1.48], [2.82, 10.67, 10.89], [1.28, 2.58, 2.36], [2.1, 1.11, 7.32], [4.67, 4.8, 0.96], [6.05, 6.56, 5.87], [9.91, 2.53, 1.14], [9.77, 9.19, 0.62], [1.18, 4.54, 7.7], [10.19, 7.08, 2.16], [3.19, 7.05, 7.58]], "Sn": [[0.37, 0.43, 6.39], [10.64, 5.74, 8.61], [4.82, 8.31, 7.2], [7.73, 8.05, 8.62], [10.62, 1.52, 3.06], [3.58, 1.86, 6.07], [3.33, 9.06, 1.12], [3.78, 3.47, 10.8], [1.75, 8.27, 8.33], [2.14, 0.89, 1.36], [0.2, 3.78, 6.04], [1.7, 6.39, 0.78], [5.26, 4.86, 4.9], [6.62, 4.64, 1.55], [7.89, 5.57, 6.47], [4.66, 9.86, 3.97], [10.38, 8.43, 5.94], [9.99, 5.34, 3.21]], "W": [[0.31, 3.42, 0.32], [10.2, 10.12, 10.14], [6.77, 9.75, 0.96]]}}, "density": {"method": "The volume that VASP's r²SCAN+rVV10 gave after the learned potential's quench.", "known_error": "It was 4% from the measured density (root mean square) in 45 oxide glasses and dense films.", "g_per_cm3": 6.72}, "thermal_conductivity": {"method": "Calculated by the harmonic theory of Allen and Feldman, in r²SCAN+rVV10 without spin, by our plane-wave PAW DFT code. That relaxed the cell's atoms again at its volume, to 0.003 eV/Å, and found its force constants by perturbation theory, at 500 eV and Γ. They were interpolated to 4×4×4 wavevectors, with the long-ranged forces of the Born charges. A mode's diffusivity sums its couplings to the others by the heat flux, and we gave that sum's delta function a Gaussian's standard deviation of 1 meV, which is four spacings of the lower half of the modes. The modes have Bose–Einstein statistics, and the structure is frozen at every temperature. Anharmonicity, the long free paths of sound waves, any electrons' heat and a film's interfaces are left out.", "known_error": "It usually reads low, and it failed its check on films. For about 55 bulk oxide glasses at room temperature, it gave a median 0.8 of the measured value, and 0.65 to 1.1 for eight in ten. About a quarter of those were measured as diffusivities, which we multiplied by our own heat capacities. For 19 oxide and nitride films the median was 0.8 too, but that range was 0.5 to 1.6, and it predicted the changes between one laboratory's films no better than assuming none. In–Zn and In–Ga–Zn oxides read 0.45 to 0.75, and no oxide of Hf or Zr could be checked. Other temperatures are nearly unchecked, and the cold values can be much lower still, as Si₃N₄'s was at 100 K.", "at_300_k_w_per_m_k": 0.741, "along_x_y_and_z_at_300_k_w_per_m_k": [0.763, 0.779, 0.681], "by_temperature_w_per_m_k": {"100 K": 0.424, "150 K": 0.55, "200 K": 0.637, "250 K": 0.698, "300 K": 0.741, "400 K": 0.795, "500 K": 0.825, "600 K": 0.843}}, "dielectric_response": {"method": "Perturbation theory in r²SCAN+rVV10 by our DFT code, on a shifted 2×2×2 mesh, with the ions' part from the harmonic modes at Γ. One soft mode can dominate that part in a cell.", "known_error": "These weren't themselves checked against measurements. In 356 oxide cells both constants were a median 2% above those of a method in VASP, whose static constant erred by about 25% against measured oxides. That one was 1.6 to 1.8 times too high for five of nine films with much La or Zr, and only 0.4 to 0.6 of the four highest measured constants, those of Nb₂O₅, SrTa₂O₆, LaLuO₃ and a bismuth borate.", "electronic_dielectric_constant": 4.28, "static_dielectric_constant": 16.0, "mean_born_charges_e": {"In": 3.37, "O": -2.09, "Sn": 4.15, "W": 5.36}}, "run_times": ["r²SCAN+rVV10 relaxation, perturbation theory with a field and Allen–Feldman sums in our DFT code (101 atoms): 689 s on 16 vCPUs (AMD EPYC)."]}